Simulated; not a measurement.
{"property": "binding energies and charge levels of a defect pair", "host": "monoclinic ZrO₂", "formula": "ZrO2", "space_group": "P2_1/c", "defect": "La on a site of Zr next to Sc on a site of Zr", "symbol": "La_Zr–Sc_Zr", "method": "The defects' values and the gaps are calculated by DFT, and not measured. The main ones are the hybrid HSE06's, with PBE0's and r²SCAN's beside them where those were obtained. The program is the DFT code, a plane-wave PAW code, at 420 eV, with one mean-value k-point in each supercell. In every functional the cell is held at r²SCAN's lattice, and the host's sites and the distances between them are r²SCAN's. At each charge r²SCAN relaxed many starts in the small cell (sites, bonds made or broken, spins and random moves), and the best of those in the main cell. HSE06 then relaxed the best few at the charges that might be stable, with further starts where a carrier might settle on one atom. PBE0, whose gap is wider, relaxed HSE06's lowest states again. Charged cells have Kumagai and Oba's correction (Phys. Rev. B 89, 195205), by our own code, with the static permittivity. Band edges are the perfect crystal's in the same functional, a hybrid's from a coarse mesh plus r²SCAN's change to a fine one, and they aren't shifted to the measured gap. As a check of the size, r²SCAN's lowest structures were relaxed again in the large cell. There is no spin–orbit coupling, dispersion term or vibrational energy. Each run's spin is collinear and fixed. Open shells with no net spin were tried only on dangling bonds in a covalent crystal, or where some moments had turned over by themselves. Holes on separate anions were mostly tried only with parallel spins, so their net spin is undecided.", "known_error": "Against 60 measured levels of pairs, most of them in Si and none a deep one in an oxide, this method's HSE06 missed by 0.09 eV on average and by at most 0.42, so close levels or spins may be in the wrong order, and 14 of the 60 came out metastable or at or beyond a band's edge. Against 18 measured binding energies HSE06 missed by 0.21 eV on average and by at most 0.74, nearly always binding too strongly. Other functionals' values weren't checked against measurements. Levels in wide-gap oxides and nitrides are probably less sure, since they move with the share of exact exchange. The large cell moved about 95% of r²SCAN's levels and bindings by 0.09 eV or less, though it tends to move a layered host's further. Searching 61 defects again, with three times the random moves, found a lower state in HSE06 for 5 of them, by 0.2 to 0.5 eV, and at 7 of 183 stable charges.", "definitions": "The two parts are nearest neighbours of their kinds of site, and an interstitial lies beside its partner or on an atom beside it. A binding energy is the separate parts' energy less the pair's, so it's positive where they attract. At a fixed charge the parts share it in the cheapest way that their counted states allow, which may leave a hole (h⁺) or an electron (e⁻) to the crystal. At a given Fermi level each has its own stable charge, and electrons come and go at that level. A neutral defect is the lowest of its neutral state and its charged ones with their carriers given to the crystal, at the band's edge or self-trapped. Each charge has the lowest sites, shape and spin that were found for it, so a level may join states on unlike sites. Levels are thermodynamic. Stable charges, structures and unlabelled values are HSE06's. A level at or just beyond an edge is of a localised state, and may lie inside the real gap, above all where HSE06's is too narrow. Another functional's values are for the same charges, from its own valence band, and may lie outside its own gap. They're left out where no such state was obtained in it, or its lowest isn't counted. A state isn't counted if a carrier has over 30% of its weight spread on the far half of the atoms, so shallow, hydrogen-like levels are missing, and such a donor or acceptor shows as charged across the gap. Nor is one in which the host breaks down at an extreme charge, by joining its anions with more holes than the parts bring or by further atoms leaving their sites, though most that have a milder charge's shape do count, as do most pairs with v_O at +2. Such states weren't searched in full. A state's energy is its cell's less the perfect cell's, with its electrons exchanged at the valence band's top and no reservoir for its atoms. Its nearest atoms are in Å from its middle. An atom's moment is the spin in its share of the cell, which can be a neighbour's dangling bond's. A small v is a vacancy.", "notes_with_values_in_HSE06_unless_they_name_another_method": ["Some of these results are doubtful; see the notes after them."], "band_gap_eV": {"HSE06": 5.21, "PBE0": 5.97, "r2SCAN": 4.16}, "binding_energies": {"at_fixed_charge": [{"reaction": "La_Zr(+1) + Sc_Zr(0) → La_Zr–Sc_Zr(+1)", "doubt": "Undecided, since in HSE06 it would move by -1.1 eV with the rearranged states that aren't counted.", "binding_eV": {"HSE06": 1.73, "r2SCAN": 1.17}}, {"reaction": "La_Zr(0) + Sc_Zr(0) → La_Zr–Sc_Zr(0)", "doubt": "Undecided, since in HSE06 it would move by -0.7 eV with the rearranged states that aren't counted.", "binding_eV": {"HSE06": 1.39, "PBE0": 1.4, "r2SCAN": 1.0, "r2SCAN_in_the_large_cell": 1.03}}, {"reaction": "La_Zr(-1) + Sc_Zr(-1) → La_Zr–Sc_Zr(-2)", "binding_eV": {"HSE06": -0.1, "PBE0": -0.1, "r2SCAN": -0.09, "r2SCAN_in_the_large_cell": -0.1}}], "by_fermi_level_in_HSE06": [{"fermi_level": "the host's own trapped hole's", "reaction": "La_Zr(+2) + Sc_Zr(+1) + 2 e⁻ → La_Zr–Sc_Zr(+1)", "doubt": "Undecided, since in HSE06 it would move by -2.1 eV with the rearranged states that aren't counted.", "binding_eV": {"HSE06": 1.46}}, {"fermi_level": "mid-gap", "reaction": "La_Zr(-1) + Sc_Zr(-1) → La_Zr–Sc_Zr(-2)", "binding_eV": {"HSE06": -0.1}}, {"fermi_level": "the conduction band's bottom", "reaction": "La_Zr(-1) + Sc_Zr(-1) → La_Zr–Sc_Zr(-2)", "binding_eV": {"HSE06": -0.1}}], "between_neutral_defects_in_HSE06": {"binding_eV": {"HSE06": 1.39}, "with_their_carriers_in_the_crystal": []}, "further_apart_in_r2SCAN": {"charge": -2, "about": "Some pairings beyond nearest neighbours, on the nearest pair's kinds of site, each relaxed once at its spin, with no search. A negative energy means that it's bound more strongly.", "pairings": [{"sites_apart_Å": 4.56, "energy_above_the_nearest_pair_eV": {"r2SCAN": 0.01}}]}}, "stable_charges_in_HSE06": [1, 0, -2], "charge_transition_levels": [{"transition": "(+1/0)", "above_valence_band_eV": {"HSE06": 0.69, "r2SCAN": 0.04}, "below_conduction_band_in_HSE06_eV": 4.51}, {"transition": "(0/-2)", "above_valence_band_eV": {"HSE06": 1.41, "PBE0": 1.79, "r2SCAN": 0.67, "r2SCAN_in_the_large_cell": 0.69}, "below_conduction_band_in_HSE06_eV": 3.8}], "levels_of_metastable_charges_between": [{"transition": "(0/-1)", "above_valence_band_eV": {"HSE06": 1.57, "r2SCAN": 0.7}, "below_conduction_band_in_HSE06_eV": 3.64}, {"transition": "(-1/-2)", "above_valence_band_eV": {"HSE06": 1.25, "r2SCAN": 0.64}, "below_conduction_band_in_HSE06_eV": 3.96}], "parts_alone": {"La_Zr": {"stable_charges_in_HSE06": [2, 1, 0, -1], "charge_transition_levels": [{"transition": "(+2/+1)", "above_valence_band_eV": {"HSE06": 0.28, "PBE0": 0.66}, "below_conduction_band_in_HSE06_eV": 4.93}, {"transition": "(+1/0)", "above_valence_band_eV": {"HSE06": 0.36, "PBE0": 0.74, "r2SCAN": -0.12, "r2SCAN_in_the_large_cell": -0.11}, "below_conduction_band_in_HSE06_eV": 4.85}, {"transition": "(0/-1)", "above_valence_band_eV": {"HSE06": 0.73, "PBE0": 1.11, "r2SCAN": 0.16, "r2SCAN_in_the_large_cell": 0.18}, "below_conduction_band_in_HSE06_eV": 4.47}]}, "Sc_Zr": {"stable_charges_in_HSE06": [1, 0, -1], "charge_transition_levels": [{"transition": "(+1/0)", "above_valence_band_eV": {"HSE06": 0.34, "PBE0": 0.73}, "below_conduction_band_in_HSE06_eV": 4.87}, {"transition": "(0/-1)", "above_valence_band_eV": {"HSE06": 0.58, "PBE0": 0.97, "r2SCAN": 0.08, "r2SCAN_in_the_large_cell": 0.07}, "below_conduction_band_in_HSE06_eV": 4.62}]}}, "states": [{"method": "HSE06", "charge": 1, "stable_for_fermi_levels_eV": [0.0, 0.69], "net_spin_μB": 1, "structure": "One O lies between the sites, with 1 O at 1.30 Å, 1 Sc at 2.26 Å, 1 La at 2.75 Å and 1 Zr at 2.75 Å. One La lies on a 7-fold site of Zr, with 8 O at 2.23 to 3.20 Å. One Sc lies 0.33 Å from a 7-fold site of Zr, with 7 O at 2.04 to 2.26 Å. A 3-fold site of O is empty, 1.64 Å from the O, 1.91 Å from the La and 2.32 Å from the Sc. Its largest moments, in μB, are 0.53 on O and 0.39 on O.", "energy_eV": {"HSE06": -13.463}, "of_which_Kumagai_Oba_correction_eV": 0.105, "nearest_atoms": ["O 0.39 1.00 -0.39", "La 1.44 -1.50 0.10", "Sc -1.66 1.04 0.55", "O 0.30 2.01 0.43", "O -3.00 -0.17 1.49", "O -2.50 2.54 1.70", "O -2.09 2.48 -0.95", "O -0.47 0.15 2.07", "O -2.29 -0.14 -1.12", "O 0.29 -3.27 0.82", "O 2.36 0.03 1.57", "O 0.66 -2.29 -1.97", "Zr -1.03 -1.28 -2.37", "O 3.14 -2.78 -1.02", "O 2.71 -2.71 1.76", "O 2.80 0.04 -1.25", "O 0.25 0.29 -2.87", "O 0.87 3.04 -1.95", "Zr 1.97 1.44 -2.60", "O -2.00 -2.78 -0.98"], "next_state_found": {"method": "HSE06", "higher_by_eV": {"HSE06": 0.82}, "net_spin_μB": 1, "structure": "One La lies 0.35 Å from a 7-fold site of Zr, with 8 O at 2.25 to 3.20 Å. One Sc lies on a 7-fold site of Zr, with 7 O at 1.98 to 2.69 Å. Those two atoms are 3.31 Å apart. Of the host's other atoms, these have drawn together: O–O from 2.96 to 1.45 Å. Of the host's other atoms, these have drawn apart: O–Zr from 2.26 to 3.25 Å and O–Zr from 2.16 to 2.88 Å. Its largest moments, in μB, are 0.85 on O."}}, {"method": "HSE06", "charge": 0, "stable_for_fermi_levels_eV": [0.69, 1.41], "net_spin_μB": 0, "structure": "One O lies between the sites, with 1 O at 1.44 Å, 1 Sc at 2.15 Å, 1 Zr at 2.30 Å and 1 La at 2.51 Å. One La lies on a 7-fold site of Zr, with 7 O at 2.26 to 2.51 Å. One Sc lies on a 7-fold site of Zr, with 7 O at 2.08 to 2.23 Å. A 3-fold site of O is empty, 1.59 Å from the O, 1.93 Å from the La and 2.30 Å from the Sc.", "energy_eV": {"HSE06": -12.768}, "of_which_Kumagai_Oba_correction_eV": 0, "nearest_atoms": ["O -0.34 -0.22 0.89", "La 1.64 -1.15 -0.33", "Sc -1.31 1.54 0.11", "O -0.41 0.72 1.98", "O -2.31 2.94 1.28", "O -1.90 2.88 -1.37", "O 0.61 2.36 0.31", "O -2.84 0.24 1.08", "O -2.08 0.27 -1.55", "O 0.51 -2.96 0.39", "Zr -1.65 -0.90 2.65", "O 2.55 0.38 1.16", "O 0.86 -1.94 -2.41", "Zr -0.85 -0.92 -2.77", "O 2.90 -2.35 1.34", "O 3.36 -2.44 -1.45", "O 2.96 0.41 -1.65", "O 0.42 0.66 -3.20", "O 0.10 -1.95 2.98", "O -2.31 -2.36 1.26", "O -1.80 -2.38 -1.38"], "next_state_found": {"method": "HSE06", "higher_by_eV": {"HSE06": 0.07}, "net_spin_μB": 0, "structure": "One O lies between the sites, with 1 O at 1.46 Å, 1 Sc at 2.08 Å, 2 Zr at 2.14 to 2.88 Å and 1 La at 2.77 Å. One La lies 0.30 Å from a 7-fold site of Zr, with 8 O at 2.23 to 3.20 Å. One Sc lies 0.40 Å from a 7-fold site of Zr, with 7 O at 2.00 to 2.68 Å. A 3-fold site of O is empty, 1.00 Å from the O, 1.80 Å from the La and 2.40 Å from the Sc."}}, {"method": "HSE06", "charge": -1, "stable_for_fermi_levels_eV": null, "net_spin_μB": 1, "structure": "One La lies on a 7-fold site of Zr, with 7 O at 2.25 to 2.48 Å. One Sc lies on a 7-fold site of Zr, with 7 O at 2.03 to 2.66 Å. Those two atoms are 3.86 Å apart. Its largest moments, in μB, are 0.48 on O and 0.47 on O.", "energy_eV": {"HSE06": -11.203}, "of_which_Kumagai_Oba_correction_eV": 0.06}, {"method": "HSE06", "charge": -2, "stable_for_fermi_levels_eV": [1.41, 5.21], "net_spin_μB": 0, "structure": "One La lies on a 7-fold site of Zr, with 7 O at 2.24 to 2.47 Å. One Sc lies on a 7-fold site of Zr, with 7 O at 1.98 to 2.55 Å. Those two atoms are 3.85 Å apart.", "energy_eV": {"HSE06": -9.957}, "of_which_Kumagai_Oba_correction_eV": 0.288, "nearest_atoms": ["La 1.42 -1.29 -0.21", "Sc -1.42 1.29 0.21", "O -0.49 -0.21 -0.69", "O 0.36 2.34 0.49", "O -2.11 2.70 -1.26", "O -0.58 0.49 2.05", "O -2.99 0.10 1.17", "O -2.55 2.81 1.41", "O 0.28 -3.11 0.52", "O 2.33 0.24 1.29", "O 0.66 -2.11 -2.33", "O 3.16 -2.58 -1.34", "O 2.74 0.29 -1.54", "O 2.70 -2.52 1.50", "O -2.76 0.10 -1.60"], "next_state_found": {"method": "HSE06", "higher_by_eV": {"HSE06": 0.03}, "net_spin_μB": 0, "structure": "One La lies on a 7-fold site of Zr, with 7 O at 2.25 to 2.45 Å. One Sc lies on a 7-fold site of Zr, with 7 O at 2.07 to 2.41 Å. Those two atoms are 4.03 Å apart."}}], "search": {"charges_tried": [-4, -3, -2, -1, 0, 1, 2], "r2SCAN_relaxations_in_the_small_cell": 449, "r2SCAN_relaxations_in_the_main_cell": 39, "HSE06_relaxations": 37}, "host_crystal": {"lattice": "relaxed in r²SCAN", "primitive_cell_Å": ["5.1540 0.0000 -0.0098", "0.0000 5.2256 0.0000", "-0.8618 0.0000 5.2606"], "atoms_Å": ["Zr 0.9036 0.2201 1.5249", "Zr 3.3885 5.0055 3.7259", "Zr 3.8195 2.8328 1.0956", "Zr 0.4727 2.3927 4.1552", "O -0.1904 3.8812 2.7459", "O 4.4826 1.3444 2.5049", "O 4.0516 1.2684 5.1352", "O 0.2405 3.9572 0.1156", "O 1.6574 0.8734 3.4432", "O 2.6348 4.3522 1.8076", "O 2.2039 3.4861 4.4379", "O 2.0883 1.7394 0.8129"], "static_permittivity_in_r2SCAN_xx_yy_zz": [22.5, 21.0, 16.8], "supercells": {"small": {"atoms": 72, "nearest_image_Å": 9.6}, "main": {"atoms": 144, "nearest_image_Å": 12.5, "matrix": [[-1, -2, -1], [1, -2, 1], [-2, 1, 1]], "k_point": [0.23, -0.23, 0.208]}, "large": {"atoms": 288, "nearest_image_Å": 16}}}, "notes_on_the_results": {"notes_with_values_in_HSE06_unless_they_name_another_method": ["La_Zr–Sc_Zr(+1) has more of the host's atoms off their sites than at -2, so its further carriers may be held by the rearranged host as much as by the defect.", "La_Zr–Sc_Zr(+1) wasn't searched in full, and its shape wasn't carried to further charges.", "La_Zr–Sc_Zr(0) has more of the host's atoms off their sites than at -2, so its further carriers may be held by the rearranged host as much as by the defect.", "La_Zr(+1) has a state in which atoms of the host have joined or left their sites to take the further holes, which isn't counted. It would lie under the less positive charges for a Fermi level below 1.02 eV. The state that is given lies 0.96 eV above it.", "La_Zr(+2) has a state in which atoms of the host have joined or left their sites to take the further holes, which isn't counted. It would lie under the less positive charges for a Fermi level below 0.73 eV. The state that is given lies 0.82 eV above it.", "Sc_Zr(+1) has a state in which atoms of the host have joined or left their sites to take the further holes, which isn't counted. It would lie under the less positive charges for a Fermi level below 1.00 eV. The state that is given lies 1.08 eV above it.", "Sc_Zr(+2) has a state in which atoms of the host have joined or left their sites to take the further holes, which isn't counted. It would lie under the less positive charges for a Fermi level below 0.79 eV.", "In HSE06 the host traps a hole by itself, 0.17 eV from the band's edge, so a further one that a defect holds no more than 0.05 eV deeper isn't counted."]}, "run_times": ["search of many r²SCAN relaxations, four at a time, in the small cell, 9 runs (72 atoms): 722 to 1,772 s each on 16 vCPUs (AMD EPYC).", "r²SCAN relaxation, in the main cell, 41 runs: 39 to 412 s each on 8 vCPUs (AMD EPYC).", "HSE06 band edges, in the primitive cell (12 atoms): 15 s on 32 vCPUs (AMD EPYC).", "r²SCAN band edges, in the primitive cell, 2 runs (12 atoms): 4 to 33 s each on 32 vCPUs (AMD EPYC).", "HSE06 relaxation, in the main cell, 38 runs: 6 to 50 s each on one H100.", "r²SCAN relaxation, in the large cell, 4 runs: 4 to 7 s each on one H100.", "PBE0 relaxation, in the main cell, 4 runs: 5 to 10 s each on one H100.", "PBE0 band edges, in the primitive cell (12 atoms): 13 s on 32 vCPUs (AMD EPYC)."]}